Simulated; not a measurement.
{"formula": "Ba2CuO2F2", "space_group": "I4/mmm", "property": "phonon spectrum", "method": {"name": "harmonic phonons by finite displacements in r²SCAN", "program": "The DFT code for the forces and phonopy 4.13 for the interpolation, with our own scripts for the force constants and sums", "known_error": "In our tests of r²SCAN on magnetic insulators, mostly with a U, the highest optical frequency at Γ, without any longitudinal shift, was typically 1% from the measured one and at worst 35% (17 crystals), and the entropy, which lacks the spins' part, up to 22% too low (4)."}, "notes": ["The force constants are from frozen waves at 5 distinct wavevectors, on a superlattice that is at least 7 Å across.", "Its magnetic state has less symmetry than its space group, as has any distortion that comes with it, which can split modes, and where it makes two kinds of one named point, the softer is listed.", "The LO–TO splitting is from Born charges and ε∞ found by perturbation theory with PBEsol+U, on the crystal as relaxed in PBEsol+U, with a U of 7 eV on Cu, so the longitudinal modes and the highest frequency are less sure than the rest.", "The optical frequencies at Γ are without the shift of the longitudinal modes.", "On a superlattice under 10 Å across the displacements may be off by 5% or more, since it has few of the long waves on which they rest.", "The sums over the modes are given whether or not the crystal survives to each temperature, and leave out anharmonicity, thermal expansion and the spins' part.", "An instability between the calculated wavevectors could be missed, as could a weak one to a uniform strain.", "The Debye temperature is that of a Debye spectrum with the same mean frequency, and can lie far from the usual one, which rests on the sound waves.", "The dispersion's lines are in the reciprocal axes of the conventional cell, and run from Γ up to the wave that doubles the primitive cell. A point with * is interpolated, which is least sure for the lowest branches, and can make a real mode imaginary. At ζ = 0 the longitudinal modes have their shift for that direction. On a superlattice under 10 Å across, a low mode with * can be off by half or more, as one was in our test of HfVGe. The moments make some equivalent directions unlike. Each line is only one of those, and its indices don't say which.", "Wavevectors q are in the reciprocal axes of the conventional cell.", "The remaining notes are on the crystal's structure and ground state.", "r²SCAN can choose the wrong magnetic order, or give one to a crystal that really has none."], "caution": "The crystal's structure or ground state is in some doubt; see the notes after the results.", "values": {"has_imaginary_modes": false, "highest_frequency_cm-1": 574, "optical_frequencies_at_gamma_cm-1": [84, 84, 128, 128, 148, 148, 152, 154, 154, 171, 189, 232, 237, 336, 336, 380, 529, 529], "highest_longitudinal_frequency_at_gamma_cm-1": 574, "frequencies_at_zone_boundary_cm-1": {"q = (0, 0, 1)": [35, 35, 71, 71, 86, 129, 131, 131, 148, 148, 154, 154, 161, 223, 232, 321, 336, 336, 430, 529, 529], "q = (1/2, 0, 1/2)": [78, 80, 89, 94, 118, 133, 145, 148, 155, 169, 178, 186, 206, 219, 257, 273, 310, 323, 391, 492, 510], "q = (1/2, 1/2, 0)": [100, 112, 114, 115, 119, 122, 126, 128, 179, 179, 183, 190, 205, 209, 226, 226, 282, 282, 384, 441, 550]}, "dispersion_cm-1": {"(ζ, 0, 0)": {"ζ = 0": [0, 0, 0, 84, 84, 128, 138, 148, 152, 154, 154, 171, 182, 189, 232, 237, 336, 376, 380, 529, 574], "ζ = 1/4*": [54, 57, 83, 96, 99, 135, 142, 143, 153, 165, 167, 171, 193, 206, 231, 246, 330, 346, 382, 520, 543], "ζ = 1/2*": [78, 80, 85, 100, 117, 140, 142, 144, 148, 174, 182, 186, 200, 221, 257, 272, 310, 323, 391, 492, 510], "ζ = 3/4*": [66, 68, 75, 99, 100, 131, 137, 141, 150, 162, 167, 170, 197, 210, 223, 255, 330, 356, 382, 520, 538], "ζ = 1": [35, 35, 71, 71, 86, 129, 131, 131, 148, 148, 154, 154, 161, 223, 232, 321, 336, 336, 430, 529, 529]}, "(ζ, ζ, 0)": {"ζ = 0": [0, 0, 0, 84, 84, 128, 138, 148, 152, 154, 154, 171, 182, 189, 232, 237, 336, 376, 380, 529, 574], "ζ = 1/8*": [39, 49, 71, 86, 91, 134, 145, 152, 154, 158, 162, 164, 188, 192, 233, 237, 322, 360, 388, 509, 573], "ζ = 1/4*": [71, 86, 93, 103, 109, 129, 138, 140, 165, 173, 181, 196, 204, 217, 225, 239, 285, 314, 412, 459, 564], "ζ = 3/8*": [90, 106, 107, 112, 115, 125, 130, 133, 177, 181, 181, 198, 211, 217, 230, 261, 264, 265, 407, 433, 553], "ζ = 1/2": [100, 112, 114, 115, 119, 122, 126, 128, 179, 179, 183, 190, 205, 209, 226, 226, 282, 282, 384, 441, 550]}, "(0, 0, ζ)": {"ζ = 0": [0, 0, 0, 84, 84, 128, 128, 148, 148, 154, 154, 154, 171, 232, 237, 302, 336, 336, 431, 529, 529], "ζ = 1/4*": [12, 12, 27, 83, 83, 128, 128, 148, 148, 153, 154, 154, 168, 232, 234, 306, 336, 336, 431, 529, 529], "ζ = 1/2*": [23, 23, 53, 78, 78, 129, 129, 147, 148, 148, 154, 154, 164, 229, 232, 313, 336, 336, 431, 529, 529], "ζ = 3/4*": [31, 31, 73, 73, 75, 130, 130, 137, 148, 148, 154, 154, 161, 225, 232, 319, 336, 336, 431, 529, 529], "ζ = 1": [35, 35, 71, 71, 86, 129, 131, 131, 148, 148, 154, 154, 161, 223, 232, 321, 336, 336, 430, 529, 529]}}, "density_of_states": {"bin_width_cm-1": 40, "percent_of_modes": [0, 5, 17, 18, 16, 13, 8, 4, 3, 3, 4, 1, 2, 4, 1]}, "mean_frequency_cm-1": 214, "mean_frequency_by_element_cm-1": {"Ba": 110, "Cu": 217, "O": 356, "F": 174}, "debye_temperature_of_the_mean_frequency_K": 411, "widest_gap_cm-1": 0, "zero_point_energy_meV_per_atom": 39.8, "vibrational_free_energy_meV_per_atom": {"50 K": 39, "100 K": 36, "200 K": 20, "298 K": -5, "600 K": -126, "1000 K": -345}, "vibrational_entropy_J_per_K_mol_atoms": {"50 K": 2.5, "100 K": 9.2, "200 K": 21.0, "298 K": 29.5, "600 K": 46.0, "1000 K": 58.5}, "isochoric_heat_capacity_J_per_K_mol_atoms": {"50 K": 5.8, "100 K": 13.6, "200 K": 20.1, "298 K": 22.4, "600 K": 24.2, "1000 K": 24.7}, "isochoric_specific_heat_at_298_K_J_per_g_K": 0.384, "mean_on_site_force_constant_N_per_m": {"Ba": 113, "Cu": 210, "O": 134, "F": 37}, "rms_displacement_along_one_axis_at_298_K_Å": {"Ba": 0.08, "Cu": 0.071, "O": 0.089, "F": 0.128}, "rms_displacement_along_one_axis_at_0_K_Å": {"Ba": 0.035, "Cu": 0.039, "O": 0.06, "F": 0.074}, "rms_displacement_by_axis_at_298_K_Å": {"Ba": {"c": 0.077, "perpendicular to c": 0.081}, "Cu": {"c": 0.084, "perpendicular to c": 0.064}, "O": {"c": 0.107, "perpendicular to c": 0.078}, "F": {"c": 0.108, "perpendicular to c": 0.137}}}, "structure": {"cell": {"a": 3.916, "c": 14.592}, "sites": [["Ba", "4e", 0, 0, 0.3716], ["Cu", "2a", 0, 0, 0], ["O", "4c", 0, 0.5, 0], ["F", "4e", 0, 0, 0.1842]], "relaxed_in": "r²SCAN", "starting_structure": "a calculated one from the Open Quantum Materials Database"}, "ground_state": {"method": "r²SCAN", "program": "dft", "energy_above_hull_meV_per_atom": 7, "magnetic_order": "antiferromagnetic"}, "notes_on_the_results": {"notes": ["The zone's boundary is listed only where a wave doubles the cell. The softest mode there has 69% of its kinetic energy on Ba and 18% on Cu, and moves the atoms mostly perpendicular to c.", "The spectrum has no gap wider than 6 cm⁻¹.", "The forces are those of its calculated antiferromagnetic order at 0 K.", "The remaining notes are on the crystal's structure and ground state.", "Without a U, the gap in r²SCAN of a compound with moments on an open d shell can be several times too narrow."]}, "run_times": {"this_property": ["r²SCAN single point, 36 runs (spin-polarised): from 36 s (14 atoms, 256 k-points) to 96 s (28 atoms, 128 k-points) on 16 vCPUs, summing to 33 min.", "PBEsol+U single point, 6 runs (14 atoms, spin-polarised): from 8 s (24 k-points, light settings) to 23 s (192 k-points) on 4 vCPUs (AMD EPYC), summing to 80 s.", "PBEsol+U search for the lowest filling of the orbitals, 2 runs (14 atoms, 15 k-points, spin-polarised, light settings): 5 to 8 s each on 4 vCPUs (AMD EPYC).", "PBEsol+U relaxation (14 atoms, 120 k-points, spin-polarised, 6 steps): 13 s on 16 vCPUs (AMD EPYC).", "PBEsol+U single point with band energies, 2 runs (14 atoms, 200 k-points, spin-polarised): 14 s (bands at 51 k-points) and 18 s (bands at 129 k-points) on 16 vCPUs (AMD EPYC).", "PBEsol+U DFPT permittivity and Born charges with their ground state (14 atoms, 72 k-points, 7×7×7 k-mesh for the density and further k-points of its own for the field's response, spin-polarised): 66 s on 16 vCPUs (AMD EPYC).", "phonopy, phonon spectrum and thermal properties from given force constants (7 atoms): 2 s on 4 vCPUs (AMD EPYC).", "phonopy, phonon density of states from given force constants (7 atoms): 2 s on 4 vCPUs (AMD EPYC).", "phonopy, phonon dispersion from given force constants (7 atoms): 2 s on 4 vCPUs (AMD EPYC).", "Together these used 9.3 vCPU-hours."]}}